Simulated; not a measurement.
{"formula": "Ti2PdN", "space_group": "Cmcm", "property": "optical response and colour of a metal", "method": {"name": "r²SCAN", "program": "dft", "known_error": "In our tests on 21 metals, its reflectance near 633 nm missed the measured one by 4 percentage points in the median, but by 19 to 28 in copper, TiN and AuAl₂, and in an earlier test by 38 in VN."}, "notes": ["The spectrum is that of independent particles, without local fields or spin–orbit coupling. The free electrons' damping isn't calculated, but taken as 0.1 eV. The transitions between bands are smeared by 0.1 eV, and their lifetimes, which would smooth peaks and dips, are left out.", "A reflectance is a flat surface's at normal incidence, and the colour is that of its mirror reflection in daylight. They and ε are means over polarisations. The film is free-standing and has that mean ε, and the sunlight is AM1.5G. The sphere is far smaller than the wavelength, and a value for a range is a mean over photon energy.", "The lowest plasmon is taken as the first energy at which ε₁ rises through zero with an ε₂ under 2, or under 5 if that zero is sharp. The strongest peak of energy loss can lie far higher. Over 8 eV ε₁ often grazes zero, so the plasmon can be many eV wide, and another zero could have counted. Its energy hasn't been tested against measurement."], "structure": {"cell": {"a": 2.927, "b": 16.318, "c": 4.237}, "sites": [["Ti", "4c", 0, 0.1098, 0.25], ["Ti", "4c", 0, 0.2866, 0.25], ["Pd", "4c", 0, 0.4509, 0.25], ["N", "4c", 0, 0.699, 0.25]], "relaxed_in": "r²SCAN", "starting_structure": "a calculated one from the Alexandria database"}, "values": {"unscreened_plasma_energy_of_free_electrons_eV": 3.61, "least_unscreened_plasma_energy_over_polarisations_eV": 2.66, "polarisation_of_plasmon_and_onset": "along a", "lowest_plasmon_eV": 12.6, "interband_onset_eV": null, "reflectance_percent": {"450 nm": 53, "550 nm": 54, "633 nm": 55, "650 nm": 56}, "permittivity_at_633_nm": {"ε1": 0.13, "ε2": 21}, "interband_ε2": {"0.5 eV": 52, "0.75 eV": 44, "1 eV": 36, "1.25 eV": 28, "1.5 eV": 32, "2 eV": 21, "3 eV": 16, "5 eV": 7.8}, "colour_CIELAB": {"L*": 78, "a*": 0, "b*": 0, "C*": 0}, "sunlight_absorbed_by_an_opaque_piece_percent": 42, "daylight_through_a_10_nm_film_percent": 21, "width_of_hyperbolic_range_eV": 0.0, "absorption_of_a_small_sphere_in_water_um2_per_um3": {"400 to 700 nm": 14, "700 to 1350 nm": 4.4}, "mean_interband_ε2_from_800_to_2500_nm": 37}, "ground_state": {"method": "r²SCAN", "program": "dft", "energy_above_hull_meV_per_atom": 22, "magnetic_order": "none"}, "notes_on_the_results": {"notes": ["The free electrons' plasma energy is 3.61 eV (4.3 along a, 2.7 along b and 3.7 along c). The plasmon is given for light polarised along a, where the crystal conducts best. That polarisation's ε₁ first rises through zero at 1.31 eV, but with an ε₂ of 31 that is too damped to count as a plasmon. The lowest zero that is sharp, or has little loss, is the plasmon at 12.60 eV.", "For light polarised along a, the ε₂ of the transitions between bands is already over 1 at 0.3 eV, the lowest energy that is looked at, so no onset is given. A clear window, in which it stays under 1 just above the plasmon, is looked for only where the plasmon lies under 5 eV.", "At 633 nm, by axis, ε is −1.2 + 22i along a, −0.73 + 22i along b and 2.4 + 20i along c. Depending on the polarisation, it reflects 56% along a, 56% along b and 52% along c, a contrast of 4 points.", "The absorption of a small sphere of it in water has no strong, clear peak between 0.5 and 5 eV, but rises to 65 μm² per μm³ by 5 eV. The sphere's plasmon needs ε₁ near −3.5 and a small ε₂.", "From 1.40 eV to 3.60 eV, ε₁ is negative for one polarisation and positive for another, and that is the widest of several such stretches. But to count as hyperbolic it has to be larger in size than ε₂ in both, and no such range is 0.05 eV wide. Within that stretch it comes nearest at 1.56 eV, where ε is −6.6 + 30i along a, 7.0 + 32i along b and 1.8 + 32i along c."]}, "run_times": {"this_property": ["r²SCAN single point with independent-particle optics (8 atoms, 640 k-points, 320-point k-mesh for the optics, 111 bands, k·p interpolation between the k-points): 82 s on 4 vCPUs (AMD EPYC)."]}}